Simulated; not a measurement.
{"formula": "CaFe3Al9", "space_group": "C2/m", "property": "plasma frequency and Fermi velocity", "method": {"name": "r²SCAN", "program": "The DFT code and BoltzTraP2 26.3.1", "known_error": "In our tests on 28 metals, its plasma frequencies missed the measured ones by 13% in the median and were mostly too high, most of all in the magnets Fe and FeSn, at 1.7 and 2.6 times the measured."}, "notes": ["BoltzTraP2 interpolated the bands from 2367 irreducible k-points. The sums over the Fermi surface are at 300 K, without spin–orbit coupling. The plasma frequency is Drude's, unscreened. All electrons are taken to have one mean free path λ, which isn't calculated. Correlations that make electrons heavier are left out.", "These are the figures of the magnetic order that is given, and can change much with that order.", "The remaining notes are on the crystal's structure and ground state.", "r²SCAN puts the magnetic metals Cr, Fe and Co too low in energy beside many of their compounds, so one that has been made can seem unstable, most of all where that element is among its competing phases.", "r²SCAN can give a metal moments that are too large, or that the real one lacks, and can choose the wrong order."], "values": {"plasma_frequency_eV": 3.39, "rms_fermi_velocity_1e5_m_per_s": 4.44, "resistivity_times_mean_free_path_1e-16_ohm_m2": 21.3, "lowest_plasma_frequency_eV": 3.13, "highest_plasma_frequency_eV": 3.87, "resistivity_times_mean_free_path_along_best_axis_1e-16_ohm_m2": 16.0, "resistivity_times_mean_free_path_along_worst_axis_1e-16_ohm_m2": 26.9, "spin_polarisation_of_current_percent": 44}, "structure": {"cell": {"a": 5.023, "b": 12.634, "c": 6.683, "beta": 110.87}, "sites": [["Ca", "2a", 0, 0, 0], ["Fe", "2d", 0, 0.5, 0.5], ["Fe", "4e", 0.25, 0.25, 0], ["Al", "2c", 0, 0, 0.5], ["Al", "8j", 0.0955, 0.3853, 0.2181], ["Al", "8j", 0.1714, 0.177, 0.3384]], "relaxed_in": "r²SCAN", "starting_structure": "a calculated one, made by putting other elements into a structure from the Materials Project or the Crystallography Open Database and relaxing it with the learned potential PET-OMat"}, "ground_state": {"method": "r²SCAN", "program": "dft", "energy_above_hull_meV_per_atom": 1, "magnetic_order": "ferromagnetic"}, "notes_on_the_results": {"notes": ["The plasma frequency is 3.87 eV at 11° from a and 3.13 across that direction, with a root mean square of 3.39.", "The resistivity times λ is 16.0 × 10⁻¹⁶ Ω m² at 9° from a, 24.3 along b and 26.9 at 9° from the normal to the ab plane, with a harmonic mean of 21.3.", "The mean plasma frequency is 2.88 eV for the majority spin and 1.80 eV for the minority spin, which add in squares. In these sums the two spins have 0.15 and 0.19 states per eV and atom, with root-mean-square velocities of 5.71 and 3.13 × 10⁵ m/s. With one relaxation time, the current's spin polarisation is 44%, in favour of the majority spin."]}, "run_times": {"this_property": ["r²SCAN single point with band energies, 11 runs (13 atoms, 640 k-points, spin-polarised): from 30 s (bands at 413 k-points) to 39 s (bands at 592 k-points) on 16 vCPUs (AMD EPYC), summing to 6.5 min.", "BoltzTraP2, band interpolation and Boltzmann transport, 4 runs (13 atoms): from 5 s (10 bands, 125 irreducible k-points) to 39 s (12 bands, 2,367 irreducible k-points) on 4 vCPUs (AMD EPYC), summing to 66 s.", "Together these used 1.8 vCPU-hours."]}}